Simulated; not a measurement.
{"formula": "Eu3B2S6", "space_group": "C2/c", "property": "refractive index and optical absorption", "method": {"name": "r²SCAN by independent particles, moved to HSE06's gap, without excitons, local fields, phonons or spin–orbit coupling", "program": "dft", "known_error": "Our tests don't cover a spectrum that fails its checks."}, "notes": ["The remaining notes are on the crystal's structure and ground state.", "r²SCAN can make the volume of a compound of divalent Eu 5% too small.", "r²SCAN puts europium's filled 4f states too high, so the real gap may be much wider than r²SCAN's.", "r²SCAN can choose the wrong magnetic order, or give one to a crystal that really has none."], "caution": "Some of these results are doubtful; see the notes after them.", "values": {"refractive_index_at_589_nm": null, "onset_of_direct_absorption_at_1_per_μm_eV": null}, "structure": {"cell": {"a": 10.01, "b": 6.553, "c": 15.227, "beta": 102.5}, "sites": [["Eu", "4e", 0, 0.018, 0.25], ["Eu", "8f", 0.1628, 0.488, 0.5868], ["B", "8f", 0.138, 0.3947, 0.8653], ["S", "8f", 0.0724, 0.1975, 0.9309], ["S", "8f", 0.11, 0.34, 0.3932], ["S", "8f", 0.2227, 0.3037, 0.7787]], "relaxed_in": "r²SCAN", "starting_structure": "a guess, made by putting other elements into another crystal's structure, and relaxing or resizing it with learned potentials"}, "ground_state": {"method": "r²SCAN", "program": "dft", "energy_above_hull_meV_per_atom": 0, "magnetic_order": "ferromagnetic"}, "notes_on_the_results": {"notes": ["The unshifted direct gap is under 0.15 eV. The dipoles grow as one over that gap, and a shift doesn't shrink them, so the absorption near the edge can be far too high. So none of the figures in these notes is given as a value.", "Optical spectrum by independent particles, in the DFT code with r²SCAN, without excitons, local fields, phonons or spin–orbit coupling. Every transition is moved up by 1.63 eV, which makes the least direct gap 1.75 eV, as in HSE06. The band gap in HSE06 is 1.73 eV, and without phonons nothing is absorbed between the two.", "The transition across r²SCAN's least direct gap, at Γ, is weak: its Kane energy 2|p|²/m is 0.10 eV, as a mean over polarisations. That is summed over the 3 transitions within about 0.03 eV of the lowest. No transition at that point up to 3.0 eV higher has a mean Kane energy of 1 eV.", "Averaged over polarisations, absorption reaches 1 per μm (10⁴ cm⁻¹) at 1.75 eV, which is 0.02 eV above the band gap of 1.73 eV, and 10 per μm at 2.15 eV. At 589 nm (2.10 eV) it is 9.8 per μm.", "Some polarisation reaches 1 per μm at 1.75 eV, and at 1.84 eV all of them do, a spread of 0.09 eV. The first polarisation lies at 44° from a and the last at 30° from c, 89° apart.", "Up to 9 eV, the mean ε₂, smoothed by 0.1 eV, has peaks of 4.6 at 2.5 eV, 5.1 at 6.1 eV and 7.6 at 8.6 eV.", "With the ions held, the mean permittivity is 5.74 in the static limit, for a long-wave index of 2.40 and a birefringence of 0.017. At 589 nm the mean refractive index is 2.71 (2.64 at 49° from c, 2.75 at 36° from a and 2.76 along b), with a birefringence of 0.120. That photon's energy lies above the direct gap, so the index there is the real part of a complex one, and can change fast with the wavelength. The mean index doesn't rise from 656 nm to 486, where it is 2.89 and 2.23, so it has no Abbe number.", "Sunlight (AM1.5G) offers 21.7 mA/cm² above the band gap of 1.73 eV, of which a film 500 nm thick on a mirror, with no reflection at its front, absorbs 20.8. With only the radiative loss of a perfect absorber with that gap, the film's efficiency would be 27.4%.", "The shift exceeds the gap that it corrects, so the strength of the absorption near the edge is uncertain. In a magnet one shift for all transitions is crude, and those within an ion's own shell, which colour many such crystals, are missing. Local fields, which are strong in a molecule or a molecular ion, would lower the index most along its bonds, and can halve the birefringence. r²SCAN misplaces the f levels of Eu, so the transitions from or to them are unreliable."]}, "run_times": {"this_property": ["HSE06 single point with band energies (22 atoms, 16 k-points, bands at 5 k-points, spin-polarised): 2.1 min on 16 vCPUs (Intel Xeon).", "r²SCAN single point with independent-particle optics (22 atoms, 100 k-points, 278 bands, k·p interpolation between the k-points, spin-polarised): 2.8 min on 16 vCPUs (Intel Xeon).", "r²SCAN single point with independent-particle optics (22 atoms, 100 k-points, 1 k-point for the optics, 100 empty bands, spin-polarised): 2.1 min on 16 vCPUs (Intel Xeon).", "Together these used 1.8 vCPU-hours."]}}